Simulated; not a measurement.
{"formula": "Ti5Co4Pd", "space_group": "P4/mmm", "property": "relaxed structure and formation energy", "method": {"name": "r²SCAN", "program": "dft", "known_error": "On magnetic metals in our tests, it missed measured formation enthalpies by 0.08 eV per atom and volumes by 2% on average. Its competing phases and elements may have used any of our builds. Put on one zero, their energies agreed within 0.13 meV per atom in nine of ten, but about one magnetic run in fifty ended in another state."}, "notes": ["A learned potential took the relaxation's first steps, and DFT finished it. No distortion of lower symmetry was looked for, except any that an order of spins or orbitals brings, so the crystal may be unstable against one.", "The hull is built from a list of measured and predicted phases of these elements, in the same method. Most of those were relaxed by a learned potential and then loosely by DFT, which in a few left the potential's cell as it was.", "In our tests the cohesive energies of 22 transition metals missed by 0.4 eV per atom on average, and a compound carries its elements' errors in proportion.", "The states at the Fermi level are averaged over about 0.1 eV.", "A label such as Ti1 counts that element's sites, in the structure's order.", "The formation energy is relative to ω-Ti (lower in r²SCAN than its usual form), ferromagnetic fcc Co (lower in r²SCAN than its usual form) and fcc Pd (ferromagnetic in r²SCAN, unlike the real metal; the moments lower that metal by about 10 meV per Pd atom).", "Our list of phases has no other structure of this formula, so none was compared.", "r²SCAN puts the magnetic metals Cr, Fe and Co too low in energy beside many of their compounds, so one that has been made can seem unstable, most of all where that element is among its competing phases. In our tests, the formation energies of CoSb, Co₂P, Zr₂Co, HfCo₂, FeGe, FeSi and Cr₃Si lay about 0.1 to 0.2 eV per atom above measured ones, but those of Pt's alloys with Cr or Fe (CrPt₃, FePt, FePt₃ and Fe₃Pt) lay about as far below.", "r²SCAN can give a metal moments that are too large, or that the real one lacks, and can choose the wrong order."], "structure": {"cell": {"a": 2.993, "c": 15.414}, "sites": [["Ti", "1a", 0, 0, 0], ["Ti", "2g", 0, 0, 0.1931], ["Ti", "2g", 0, 0, 0.3866], ["Co", "2h", 0.5, 0.5, 0.0965], ["Co", "2h", 0.5, 0.5, 0.2903], ["Pd", "1d", 0.5, 0.5, 0.5]], "relaxed_in": "r²SCAN", "before_relaxation": {"source": "a calculated one from the Alexandria database", "space_group": "P4/mmm", "cell": {"a": 2.949, "c": 15.662}, "sites": [["Ti", "1a", 0, 0, 0], ["Ti", "2g", 0, 0, 0.1901], ["Ti", "2g", 0, 0, 0.3815], ["Co", "2h", 0.5, 0.5, 0.0942], ["Co", "2h", 0.5, 0.5, 0.2839], ["Pd", "1d", 0.5, 0.5, 0.5]]}}, "values": {"formation_energy_eV_per_atom": -0.417, "energy_above_hull_meV_per_atom": 21, "cohesive_energy_eV_per_atom": 5.06, "band_gap_eV": 0.0, "states_at_fermi_level_per_eV_per_atom": 0.81, "unenhanced_sommerfeld_coefficient_mJ_per_K2_per_mol_of_atoms": 1.92, "density_g_per_cm3": 6.99, "volume_Å3_per_atom": 13.81, "magnetic_order": "antiferromagnetic", "kind_of_order_is_decided_in_this_method": true, "net_moment_μB_per_formula_unit": 0.0, "dimensions_of_bonding": 3, "is_polar": false, "nearest_neighbours_Å": {"Ti–Co": 2.59, "Ti–Pd": 2.74}, "neighbours": {"Ti1": "8 Co at 2.59 Å and 6 Ti (2 at 2.98 and 4 at 2.99 Å)", "Ti2": "8 Co at 2.59 Å and 6 Ti (2 at 2.98 and 4 at 2.99 Å)", "Ti3": "4 Co at 2.59 Å, 4 Pd at 2.74 Å and 6 Ti (1 at 2.98, 4 at 2.99 and 1 at 3.49 Å)", "Co1": "8 Ti at 2.59 Å and 6 Co (1 at 2.97 and 5 at 2.99 Å)", "Co2": "8 Ti at 2.59 Å and 5 Co at 2.99 Å", "Pd": "8 Ti at 2.74 Å and 4 Pd at 2.99 Å"}, "shortest_distances_of_other_pairs_Å": {"Co–Pd": 3.23}, "lowest_mixture_of_other_formulas": [{"formula": "TiCo", "space_group": "Pm-3m", "share_of_atoms": 0.8, "formation_energy_eV_per_atom": -0.408, "structure_is_from": "the Materials Project"}, {"formula": "Ti2Pd3", "space_group": "Cmcm", "share_of_atoms": 0.125, "formation_energy_eV_per_atom": -0.616, "structure_is_from": "the Materials Project"}, {"formula": "Ti2Pd", "space_group": "I4/mmm", "share_of_atoms": 0.075, "formation_energy_eV_per_atom": -0.453, "structure_is_from": "the Materials Project"}], "energy_above_that_mixture_meV_per_atom": 21}, "run_times": {"relaxation_and_ground_state": ["The learned potential PET-OMat, first guess at the structure, which DFT may not use (10 atoms): 8 s on 4 vCPUs (AMD EPYC).", "r²SCAN single point, 9 runs (10 atoms): from 10 s (288 k-points, light settings) to 49 s (288 k-points, spin-polarised, light settings) on 4 vCPUs (AMD EPYC), summing to 3.5 min.", "r²SCAN single point, 24 runs (spin-polarised): from 11 s (20 atoms, 144 k-points, light settings) to 66 s (40 atoms, 108 k-points, light settings) on 16 vCPUs (AMD EPYC), summing to 8.9 min.", "r²SCAN relaxation, 3 runs (spin-polarised): from 26 s (10 atoms, 324 k-points, 7 steps) to 72 s (20 atoms, 338 k-points, 5 steps) on 16 vCPUs (AMD EPYC), summing to 2.4 min.", "r²SCAN single point with band energies (20 atoms, 338 k-points, bands at 126 k-points, spin-polarised): 61 s on 16 vCPUs (AMD EPYC).", "Together these used 3.5 vCPU-hours."]}}